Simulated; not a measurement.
{"series": "On LaF₃(0001), Al(CH₃)₂L hands one L to one La atom, and leaves with one of the surface's halogen atoms", "what_changes": "the ligand L", "about": "These values are gathered from the members' own records, and the series may have further members that aren't given here. A pair of members is compared in the methods that have both. The methods disagree on it if two put it in opposite orders, each by more than any stated margin, and it's otherwise too close to tell if one is within that margin. Signs are counted likewise. A percentage is null where the mean size is within the margin. Agreement between methods doesn't show that they're right.", "quantities": [{"quantity": "the barrier from the lowest earlier minimum on the surface to the saddle, in eV", "methods_and_checks": ["A model of a step in thermal atomic layer etching. Materials and reagents are varied systematically, so this pair needn't be a known or workable etch. A star marks what is bound to the surface. Each gas is the one written molecule, though some would condense or form dimers, as those of Al and Ga do strongly. Plane-wave PAW DFT on slabs in the DFT code, with no zero-point terms. A learned potential proposed the structures, r²SCAN+rVV10 converged them, and any other method is a single point on those. This sort missed our check against the temperatures at which chlorosilanes begin to exchange Cl for F on fluoride powders, which tests only an order. Over 14 cases, the path's highest point over the free reagent in r²SCAN+rVV10 put 16 of 22 like pairs (73%) in the measured order, where the mark was 75% and chance gives 50%. No other reagent or sort of surface was tested. Si(CH₃)₄, which doesn't react, lay above SiCl₄ on 5 of the 5 fluorides that have both values, where the mark was 5 of 6. No single step's measured barrier was found. RPBE has no dispersion term, so can put a state that dispersion binds, as it does a large adsorbed molecule, far too high. The methods' agreement is therefore also counted without it. A search with twice the effort and another seed led DFT to a highest saddle or a product over 0.1 eV lower in 8 of 28 repeated cases (by up to 1.19 eV), and to another sort of outcome in 3. On bare oxides alone, it found a lower one in 4 of 7. "], "members": [{"member": "CH₃", "note": "F* + Al(CH₃)₃ → CH₃* + AlF(CH₃)₂. Al goes to a bridging F that isn't bonded to that La atom. The Al–F bond is already made at the path's start, and its forming may have a barrier. In r²SCAN+rVV10 this path's own products lie 0.8 eV above the saddle. Once the gas had left, the ligand moved to another atom.", "r²SCAN+rVV10": 1.63, "HSE06-D3(BJ)": 1.64, "rev-vdW-DF2": 1.54, "RPBE": 1.5, "ωB97M-V": 1.65}, {"member": "Cl", "note": "F* + AlCl(CH₃)₂ → Cl* + AlF(CH₃)₂. Al goes to a bridging F of the same La atom. The Al–F bond is already made at the path's start, and its forming may have a barrier. In r²SCAN+rVV10 this path's own products lie 1.0 eV above the saddle. Its own record lists a doubt. Its saddle is very loose, or another motion's. ", "r²SCAN+rVV10": 0.57, "HSE06-D3(BJ)": 0.57, "rev-vdW-DF2": 0.47, "RPBE": 0.45, "ωB97M-V": 0.48}, {"member": "H", "note": "F* + AlH(CH₃)₂ → H* + AlF(CH₃)₂. Al goes to a bridging F of the same La atom. In r²SCAN+rVV10 this path's own products lie 1.5 eV above the saddle. At the path's start the Al has already drawn F98 2.4 Å from its site on the reacting atom, and the H has taken that site. That move's saddle wasn't sought. At the given saddle the Al takes a second F, after which it lets go of the H.", "r²SCAN+rVV10": 0.8, "HSE06-D3(BJ)": 0.76, "rev-vdW-DF2": 0.75, "RPBE": 0.68, "ωB97M-V": 0.8}, {"member": "OCH₃", "note": "F* + Al(CH₃)₂(OCH₃) → OCH₃* + AlF(CH₃)₂. Al goes to a bridging F that isn't bonded to that La atom. The Al–F bond is already made at the path's start, and its forming may have a barrier. The path starts after a move of one of the surface's F, whose barrier is unknown. In r²SCAN+rVV10 this path's own products lie 1.0 eV above the saddle. No path was converged up to one of its minima, so a higher saddle may lie there. Its own record lists a doubt.", "r²SCAN+rVV10": 1.27, "HSE06-D3(BJ)": 1.27, "rev-vdW-DF2": 1.16, "RPBE": 1.08, "ωB97M-V": 1.31}], "agreement": {"margin": 0.03, "all methods but RPBE": {"on_each_member's_sign": {"agree": 4, "disagree": 0}, "on_each_pair's_order": {"agree": 6, "disagree": 0}}, "all methods": {"on_each_member's_sign": {"agree": 4, "disagree": 0}, "on_each_pair's_order": {"agree": 6, "disagree": 0}}, "HSE06-D3(BJ) against r²SCAN+rVV10": {"on_each_member's_sign": {"agree": 4, "disagree": 0}, "on_each_pair's_order": {"agree": 6, "disagree": 0}, "mean_difference": -0.0075, "mean_absolute_difference_as_percent_of_the_mean_size": 1.2, "mean_absolute_difference_in_changes_between_members_as_percent_of_their_mean_size": 4.1}, "rev-vdW-DF2 against r²SCAN+rVV10": {"on_each_member's_sign": {"agree": 4, "disagree": 0}, "on_each_pair's_order": {"agree": 6, "disagree": 0}, "mean_difference": -0.0875, "mean_absolute_difference_as_percent_of_the_mean_size": 8.2, "mean_absolute_difference_in_changes_between_members_as_percent_of_their_mean_size": 5.2}, "ωB97M-V against r²SCAN+rVV10": {"on_each_member's_sign": {"agree": 4, "disagree": 0}, "on_each_pair's_order": {"agree": 6, "disagree": 0}, "mean_difference": -0.0075, "mean_absolute_difference_as_percent_of_the_mean_size": 3.5, "mean_absolute_difference_in_changes_between_members_as_percent_of_their_mean_size": 11.2}, "RPBE against r²SCAN+rVV10": {"on_each_member's_sign": {"agree": 4, "disagree": 0}, "on_each_pair's_order": {"agree": 6, "disagree": 0}, "mean_difference": -0.14, "mean_absolute_difference_as_percent_of_the_mean_size": 13.1, "mean_absolute_difference_in_changes_between_members_as_percent_of_their_mean_size": 6.0}}}, {"quantity": "the largest rise on the whole way from the reactants to the products, any desorption included, in eV", "methods_and_checks": ["A model of a step in thermal atomic layer etching. Materials and reagents are varied systematically, so this pair needn't be a known or workable etch. A star marks what is bound to the surface. Each gas is the one written molecule, though some would condense or form dimers, as those of Al and Ga do strongly. Plane-wave PAW DFT on slabs in the DFT code, with no zero-point terms. A learned potential proposed the structures, r²SCAN+rVV10 converged them, and any other method is a single point on those. This sort missed our check against the temperatures at which chlorosilanes begin to exchange Cl for F on fluoride powders, which tests only an order. Over 14 cases, the path's highest point over the free reagent in r²SCAN+rVV10 put 16 of 22 like pairs (73%) in the measured order, where the mark was 75% and chance gives 50%. No other reagent or sort of surface was tested. Si(CH₃)₄, which doesn't react, lay above SiCl₄ on 5 of the 5 fluorides that have both values, where the mark was 5 of 6. No single step's measured barrier was found. RPBE has no dispersion term, so can put a state that dispersion binds, as it does a large adsorbed molecule, far too high. The methods' agreement is therefore also counted without it. A search with twice the effort and another seed led DFT to a highest saddle or a product over 0.1 eV lower in 8 of 28 repeated cases (by up to 1.19 eV), and to another sort of outcome in 3. On bare oxides alone, it found a lower one in 4 of 7. "], "members": [{"member": "CH₃", "note": "F* + Al(CH₃)₃ → CH₃* + AlF(CH₃)₂. Al goes to a bridging F that isn't bonded to that La atom. The Al–F bond is already made at the path's start, and its forming may have a barrier. In r²SCAN+rVV10 this path's own products lie 0.8 eV above the saddle. Once the gas had left, the ligand moved to another atom.", "r²SCAN+rVV10": 2.43, "HSE06-D3(BJ)": 2.44, "rev-vdW-DF2": 2.09, "RPBE": 1.5, "ωB97M-V": 2.41}, {"member": "Cl", "note": "F* + AlCl(CH₃)₂ → Cl* + AlF(CH₃)₂. Al goes to a bridging F of the same La atom. The Al–F bond is already made at the path's start, and its forming may have a barrier. In r²SCAN+rVV10 this path's own products lie 1.0 eV above the saddle. Its own record lists a doubt. ", "r²SCAN+rVV10": 2.14, "HSE06-D3(BJ)": 2.15, "rev-vdW-DF2": 1.81, "RPBE": 0.9, "ωB97M-V": 2.11}, {"member": "H", "note": "F* + AlH(CH₃)₂ → H* + AlF(CH₃)₂. Al goes to a bridging F of the same La atom. In r²SCAN+rVV10 this path's own products lie 1.5 eV above the saddle. It runs up to products 0.2 eV above their lowest form.", "r²SCAN+rVV10": 2.32, "HSE06-D3(BJ)": 2.32, "rev-vdW-DF2": 2.02, "RPBE": 1.14, "ωB97M-V": 2.28}, {"member": "OCH₃", "note": "F* + Al(CH₃)₂(OCH₃) → OCH₃* + AlF(CH₃)₂. Al goes to a bridging F that isn't bonded to that La atom. The Al–F bond is already made at the path's start, and its forming may have a barrier. The path starts after a move of one of the surface's F, whose barrier is unknown. In r²SCAN+rVV10 this path's own products lie 1.0 eV above the saddle. No path was converged up to one of its minima, so a higher saddle may lie there. Its own record lists a doubt.", "r²SCAN+rVV10": 2.25, "HSE06-D3(BJ)": 2.25, "rev-vdW-DF2": 1.89, "RPBE": 1.08, "ωB97M-V": 2.21}], "agreement": {"margin": 0.03, "all methods but RPBE": {"on_each_member's_sign": {"agree": 4, "disagree": 0}, "on_each_pair's_order": {"agree": 6, "disagree": 0}}, "all methods": {"on_each_member's_sign": {"agree": 4, "disagree": 0}, "on_each_pair's_order": {"agree": 6, "disagree": 0}}, "HSE06-D3(BJ) against r²SCAN+rVV10": {"on_each_member's_sign": {"agree": 4, "disagree": 0}, "on_each_pair's_order": {"agree": 6, "disagree": 0}, "mean_difference": 0.005, "mean_absolute_difference_as_percent_of_the_mean_size": 0.2, "mean_absolute_difference_in_changes_between_members_as_percent_of_their_mean_size": 4.3}, "rev-vdW-DF2 against r²SCAN+rVV10": {"on_each_member's_sign": {"agree": 4, "disagree": 0}, "on_each_pair's_order": {"agree": 6, "disagree": 0}, "mean_difference": -0.333, "mean_absolute_difference_as_percent_of_the_mean_size": 14.6, "mean_absolute_difference_in_changes_between_members_as_percent_of_their_mean_size": 20.2}, "ωB97M-V against r²SCAN+rVV10": {"on_each_member's_sign": {"agree": 4, "disagree": 0}, "on_each_pair's_order": {"agree": 6, "disagree": 0}, "mean_difference": -0.0325, "mean_absolute_difference_as_percent_of_the_mean_size": 1.4, "mean_absolute_difference_in_changes_between_members_as_percent_of_their_mean_size": 7.4}, "RPBE against r²SCAN+rVV10": {"on_each_member's_sign": {"agree": 4, "disagree": 0}, "on_each_pair's_order": {"agree": 6, "disagree": 0}, "mean_difference": -1.13, "mean_absolute_difference_as_percent_of_the_mean_size": 49.5, "mean_absolute_difference_in_changes_between_members_as_percent_of_their_mean_size": 100.0}}}, {"quantity": "the saddle's energy from the gas, in eV", "methods_and_checks": ["A model of a step in thermal atomic layer etching. Materials and reagents are varied systematically, so this pair needn't be a known or workable etch. A star marks what is bound to the surface. Each gas is the one written molecule, though some would condense or form dimers, as those of Al and Ga do strongly. Plane-wave PAW DFT on slabs in the DFT code, with no zero-point terms. A learned potential proposed the structures, r²SCAN+rVV10 converged them, and any other method is a single point on those. This sort missed our check against the temperatures at which chlorosilanes begin to exchange Cl for F on fluoride powders, which tests only an order. Over 14 cases, the path's highest point over the free reagent in r²SCAN+rVV10 put 16 of 22 like pairs (73%) in the measured order, where the mark was 75% and chance gives 50%. No other reagent or sort of surface was tested. Si(CH₃)₄, which doesn't react, lay above SiCl₄ on 5 of the 5 fluorides that have both values, where the mark was 5 of 6. No single step's measured barrier was found. RPBE has no dispersion term, so can put a state that dispersion binds, as it does a large adsorbed molecule, far too high. The methods' agreement is therefore also counted without it. A search with twice the effort and another seed led DFT to a highest saddle or a product over 0.1 eV lower in 8 of 28 repeated cases (by up to 1.19 eV), and to another sort of outcome in 3. On bare oxides alone, it found a lower one in 4 of 7. "], "members": [{"member": "CH₃", "note": "F* + Al(CH₃)₃ → CH₃* + AlF(CH₃)₂. Al goes to a bridging F that isn't bonded to that La atom. The Al–F bond is already made at the path's start, and its forming may have a barrier. In r²SCAN+rVV10 this path's own products lie 0.8 eV above the saddle. Once the gas had left, the ligand moved to another atom.", "r²SCAN+rVV10": 0.07, "HSE06-D3(BJ)": 0.04, "rev-vdW-DF2": 0.31, "RPBE": 1.31, "ωB97M-V": 0.1}, {"member": "Cl", "note": "F* + AlCl(CH₃)₂ → Cl* + AlF(CH₃)₂. Al goes to a bridging F of the same La atom. The Al–F bond is already made at the path's start, and its forming may have a barrier. In r²SCAN+rVV10 this path's own products lie 1.0 eV above the saddle. Its own record lists a doubt. Its saddle is very loose, or another motion's. ", "r²SCAN+rVV10": -1.37, "HSE06-D3(BJ)": -1.43, "rev-vdW-DF2": -1.15, "RPBE": -0.2, "ωB97M-V": -1.44}, {"member": "H", "note": "F* + AlH(CH₃)₂ → H* + AlF(CH₃)₂. Al goes to a bridging F of the same La atom. In r²SCAN+rVV10 this path's own products lie 1.5 eV above the saddle. At the path's start the Al has already drawn F98 2.4 Å from its site on the reacting atom, and the H has taken that site. That move's saddle wasn't sought. At the given saddle the Al takes a second F, after which it lets go of the H.", "r²SCAN+rVV10": -1.01, "HSE06-D3(BJ)": -1.1, "rev-vdW-DF2": -0.78, "RPBE": -0.05, "ωB97M-V": -0.97}, {"member": "OCH₃", "note": "F* + Al(CH₃)₂(OCH₃) → OCH₃* + AlF(CH₃)₂. Al goes to a bridging F that isn't bonded to that La atom. The Al–F bond is already made at the path's start, and its forming may have a barrier. The path starts after a move of one of the surface's F, whose barrier is unknown. In r²SCAN+rVV10 this path's own products lie 1.0 eV above the saddle. No path was converged up to one of its minima, so a higher saddle may lie there. Its own record lists a doubt.", "r²SCAN+rVV10": -1.03, "HSE06-D3(BJ)": -1.07, "rev-vdW-DF2": -0.8, "RPBE": 0.19, "ωB97M-V": -0.97}], "agreement": {"margin": 0.03, "all methods but RPBE": {"on_each_member's_sign": {"agree": 4, "disagree": 0}, "on_each_pair's_order": {"agree": 5, "disagree": 0, "too_close_to_tell": 1}}, "all methods": {"on_each_member's_sign": {"agree": 3, "disagree": 1}, "on_each_pair's_order": {"agree": 5, "disagree": 0, "too_close_to_tell": 1}}, "HSE06-D3(BJ) against r²SCAN+rVV10": {"on_each_member's_sign": {"agree": 4, "disagree": 0}, "on_each_pair's_order": {"agree": 5, "disagree": 0, "too_close_to_tell": 1}, "mean_difference": -0.055, "mean_absolute_difference_as_percent_of_the_mean_size": 6.3, "mean_absolute_difference_in_changes_between_members_as_percent_of_their_mean_size": 4.6}, "rev-vdW-DF2 against r²SCAN+rVV10": {"on_each_member's_sign": {"agree": 4, "disagree": 0}, "on_each_pair's_order": {"agree": 5, "disagree": 0, "too_close_to_tell": 1}, "mean_difference": 0.23, "mean_absolute_difference_as_percent_of_the_mean_size": 26.4, "mean_absolute_difference_in_changes_between_members_as_percent_of_their_mean_size": 1.4}, "ωB97M-V against r²SCAN+rVV10": {"on_each_member's_sign": {"agree": 4, "disagree": 0}, "on_each_pair's_order": {"agree": 5, "disagree": 0, "too_close_to_tell": 1}, "mean_difference": 0.015, "mean_absolute_difference_as_percent_of_the_mean_size": 5.7, "mean_absolute_difference_in_changes_between_members_as_percent_of_their_mean_size": 9.2}, "RPBE against r²SCAN+rVV10": {"on_each_member's_sign": {"agree": 3, "disagree": 1}, "on_each_pair's_order": {"agree": 5, "disagree": 0, "too_close_to_tell": 1}, "mean_difference": 1.15, "mean_absolute_difference_as_percent_of_the_mean_size": 131.9, "mean_absolute_difference_in_changes_between_members_as_percent_of_their_mean_size": 20.5}}}, {"quantity": "the adsorption energy, in eV", "methods_and_checks": ["A model of a step in thermal atomic layer etching. Materials and reagents are varied systematically, so this pair needn't be a known or workable etch. A star marks what is bound to the surface. Each gas is the one written molecule, though some would condense or form dimers, as those of Al and Ga do strongly. Plane-wave PAW DFT on slabs in the DFT code, with no zero-point terms. A learned potential proposed the structures, r²SCAN+rVV10 converged them, and any other method is a single point on those. This sort missed our check against the temperatures at which chlorosilanes begin to exchange Cl for F on fluoride powders, which tests only an order. Over 14 cases, the path's highest point over the free reagent in r²SCAN+rVV10 put 16 of 22 like pairs (73%) in the measured order, where the mark was 75% and chance gives 50%. No other reagent or sort of surface was tested. Si(CH₃)₄, which doesn't react, lay above SiCl₄ on 5 of the 5 fluorides that have both values, where the mark was 5 of 6. No single step's measured barrier was found. RPBE has no dispersion term, so can put a state that dispersion binds, as it does a large adsorbed molecule, far too high. The methods' agreement is therefore also counted without it. A search with twice the effort and another seed led DFT to a highest saddle or a product over 0.1 eV lower in 8 of 28 repeated cases (by up to 1.19 eV), and to another sort of outcome in 3. On bare oxides alone, it found a lower one in 4 of 7. "], "members": [{"member": "CH₃", "note": "F* + Al(CH₃)₃ → CH₃* + AlF(CH₃)₂. The gas is bound as an adduct, by its Al to the surface's F. Once the gas had left, the ligand moved to another atom.", "r²SCAN+rVV10": -1.56, "HSE06-D3(BJ)": -1.6, "rev-vdW-DF2": -1.24, "RPBE": -0.2, "ωB97M-V": -1.55}, {"member": "Cl", "note": "F* + AlCl(CH₃)₂ → Cl* + AlF(CH₃)₂. The gas is bound as an adduct, by its Al to the surface's F. Its own record lists a doubt.", "r²SCAN+rVV10": -1.94, "HSE06-D3(BJ)": -2.01, "rev-vdW-DF2": -1.62, "RPBE": -0.64, "ωB97M-V": -1.92}, {"member": "H", "note": "F* + AlH(CH₃)₂ → H* + AlF(CH₃)₂. The gas is bound as an adduct, by its Al to the surface's F.", "r²SCAN+rVV10": -1.81, "HSE06-D3(BJ)": -1.87, "rev-vdW-DF2": -1.53, "RPBE": -0.73, "ωB97M-V": -1.77}, {"member": "OCH₃", "note": "F* + Al(CH₃)₂(OCH₃) → OCH₃* + AlF(CH₃)₂. The gas is bound as an adduct, by its Al to the surface's F. Its own record lists a doubt.", "r²SCAN+rVV10": -2.3, "HSE06-D3(BJ)": -2.34, "rev-vdW-DF2": -1.96, "RPBE": -0.89, "ωB97M-V": -2.28}], "agreement": {"margin": 0.03, "all methods but RPBE": {"on_each_member's_sign": {"agree": 4, "disagree": 0}, "on_each_pair's_order": {"agree": 6, "disagree": 0}}, "all methods": {"on_each_member's_sign": {"agree": 4, "disagree": 0}, "on_each_pair's_order": {"agree": 5, "disagree": 1}}, "HSE06-D3(BJ) against r²SCAN+rVV10": {"on_each_member's_sign": {"agree": 4, "disagree": 0}, "on_each_pair's_order": {"agree": 6, "disagree": 0}, "mean_difference": -0.0525, "mean_absolute_difference_as_percent_of_the_mean_size": 2.8, "mean_absolute_difference_in_changes_between_members_as_percent_of_their_mean_size": 4.7}, "rev-vdW-DF2 against r²SCAN+rVV10": {"on_each_member's_sign": {"agree": 4, "disagree": 0}, "on_each_pair's_order": {"agree": 6, "disagree": 0}, "mean_difference": 0.315, "mean_absolute_difference_as_percent_of_the_mean_size": 16.6, "mean_absolute_difference_in_changes_between_members_as_percent_of_their_mean_size": 7.7}, "ωB97M-V against r²SCAN+rVV10": {"on_each_member's_sign": {"agree": 4, "disagree": 0}, "on_each_pair's_order": {"agree": 6, "disagree": 0}, "mean_difference": 0.0225, "mean_absolute_difference_as_percent_of_the_mean_size": 1.2, "mean_absolute_difference_in_changes_between_members_as_percent_of_their_mean_size": 3.8}, "RPBE against r²SCAN+rVV10": {"on_each_member's_sign": {"agree": 4, "disagree": 0}, "on_each_pair's_order": {"agree": 5, "disagree": 1}, "mean_difference": 1.29, "mean_absolute_difference_as_percent_of_the_mean_size": 67.7, "mean_absolute_difference_in_changes_between_members_as_percent_of_their_mean_size": 44.7}}}, {"quantity": "the reaction energy, in eV", "methods_and_checks": ["A model of a step in thermal atomic layer etching. Materials and reagents are varied systematically, so this pair needn't be a known or workable etch. A star marks what is bound to the surface. Each gas is the one written molecule, though some would condense or form dimers, as those of Al and Ga do strongly. Plane-wave PAW DFT on slabs in the DFT code, with no zero-point terms. A learned potential proposed the structures, r²SCAN+rVV10 converged them, and any other method is a single point on those. This sort missed our check against the temperatures at which chlorosilanes begin to exchange Cl for F on fluoride powders, which tests only an order. Over 14 cases, the path's highest point over the free reagent in r²SCAN+rVV10 put 16 of 22 like pairs (73%) in the measured order, where the mark was 75% and chance gives 50%. No other reagent or sort of surface was tested. Si(CH₃)₄, which doesn't react, lay above SiCl₄ on 5 of the 5 fluorides that have both values, where the mark was 5 of 6. No single step's measured barrier was found. RPBE has no dispersion term, so can put a state that dispersion binds, as it does a large adsorbed molecule, far too high. The methods' agreement is therefore also counted without it. A search with twice the effort and another seed led DFT to a highest saddle or a product over 0.1 eV lower in 8 of 28 repeated cases (by up to 1.19 eV), and to another sort of outcome in 3. On bare oxides alone, it found a lower one in 4 of 7. "], "members": [{"member": "CH₃", "note": "F* + Al(CH₃)₃ → CH₃* + AlF(CH₃)₂. Once the gas had left, the ligand moved to another atom.", "r²SCAN+rVV10": 0.87, "HSE06-D3(BJ)": 0.84, "rev-vdW-DF2": 0.86, "RPBE": 1.03, "ωB97M-V": 0.87}, {"member": "Cl", "note": "F* + AlCl(CH₃)₂ → Cl* + AlF(CH₃)₂. Its own record lists a doubt.", "r²SCAN+rVV10": -0.37, "HSE06-D3(BJ)": -0.45, "rev-vdW-DF2": -0.35, "RPBE": -0.15, "ωB97M-V": -0.44}, {"member": "H", "note": "F* + AlH(CH₃)₂ → H* + AlF(CH₃)₂. The surface after is in the lowest form that was found with the ligand on that atom, and not the path's own. In that form, 1 H lies under the surface, and no way there was calculated. So that state's energy isn't that of binding on top.", "r²SCAN+rVV10": 0.35, "rev-vdW-DF2": 0.27, "RPBE": 0.03, "HSE06-D3(BJ)": 0.23, "ωB97M-V": 0.39}, {"member": "OCH₃", "note": "F* + Al(CH₃)₂(OCH₃) → OCH₃* + AlF(CH₃)₂. Its own record lists a doubt.", "r²SCAN+rVV10": -0.05, "HSE06-D3(BJ)": -0.08, "rev-vdW-DF2": -0.07, "RPBE": 0.14, "ωB97M-V": -0.07}], "agreement": {"margin": 0.03, "all methods but RPBE": {"on_each_member's_sign": {"agree": 4, "disagree": 0}, "on_each_pair's_order": {"agree": 6, "disagree": 0}}, "all methods": {"on_each_member's_sign": {"agree": 2, "disagree": 1, "too_close_to_tell": 1}, "on_each_pair's_order": {"agree": 5, "disagree": 1}}, "HSE06-D3(BJ) against r²SCAN+rVV10": {"on_each_member's_sign": {"agree": 4, "disagree": 0}, "on_each_pair's_order": {"agree": 6, "disagree": 0}, "mean_difference": -0.065, "mean_absolute_difference_as_percent_of_the_mean_size": 15.9, "mean_absolute_difference_in_changes_between_members_as_percent_of_their_mean_size": 7.8}, "rev-vdW-DF2 against r²SCAN+rVV10": {"on_each_member's_sign": {"agree": 4, "disagree": 0}, "on_each_pair's_order": {"agree": 6, "disagree": 0}, "mean_difference": -0.0225, "mean_absolute_difference_as_percent_of_the_mean_size": 7.9, "mean_absolute_difference_in_changes_between_members_as_percent_of_their_mean_size": 7.5}, "ωB97M-V against r²SCAN+rVV10": {"on_each_member's_sign": {"agree": 4, "disagree": 0}, "on_each_pair's_order": {"agree": 6, "disagree": 0}, "mean_difference": -0.0125, "mean_absolute_difference_as_percent_of_the_mean_size": 7.9, "mean_absolute_difference_in_changes_between_members_as_percent_of_their_mean_size": 8.5}, "RPBE against r²SCAN+rVV10": {"on_each_member's_sign": {"agree": 2, "disagree": 1, "too_close_to_tell": 1}, "on_each_pair's_order": {"agree": 5, "disagree": 1}, "mean_difference": 0.0625, "mean_absolute_difference_as_percent_of_the_mean_size": 54.3, "mean_absolute_difference_in_changes_between_members_as_percent_of_their_mean_size": 40.0}}}]}